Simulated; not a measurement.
{"property": "core-level binding energies and their shifts (XPS)", "surface": "bare Cu(111)", "species": "OH (hydroxyl radical), adsorbed whole. Its O is bonded to 3 Cu of the surface, in a hollow with no atom of the next layer beneath it.", "structure_from": "r²SCAN+rVV10 in our DFT code relaxed it, after a search with a learned potential. It's the lowest structure found in which the adsorbate stays whole, and its reactions, which may lead lower, weren't searched for. In that functional it lies at -3.21 eV from the clean slab and the free adsorbate.", "series": ["Core levels after adsorption of OHx on bare Cu(111), changing the number of H", "Core levels after adsorption of the radicals CH3, NH2, OH and F on bare Cu(111), changing the element", "Core levels after adsorption of OH on the close-packed faces of bare metals, changing the metal", "Core levels after adsorption of OH on bare Cu, changing the face", "Core levels after adsorption of OH on the metals, nitrides and oxides that meet in selective deposition, changing the surface"], "slab": "The slab was cut from the bulk crystal, with 4 atomic layers. The lowest 2 are held at the bulk's places. Here its cell has 64 Cu, O and H in all, on 0.88 nm², which makes 1.14 of the added species per nm².", "definition": "A binding energy is the energy that takes one electron out of that atom's core shell, with the other electrons relaxed and the nuclei held, as in the main line of an X-ray photoelectron spectrum (XPS). It counts from the Fermi level. For a shift from a gas, the clean face's work function is added. A shift is this line less the other, so that a positive one is a higher binding energy. Its initial-state part is the change in the depth of the shell's Kohn–Sham level without a hole, and its final-state part is the rest, which is negative where the hole is better screened. Satellites, multiplets and vibrations are left out.", "method": "Plane-wave PAW DFT in VASP 6.6.1, in r²SCAN, RPBE and PBEsol, all on that one structure, with a cutoff of 450 eV, real-space projectors, Gaussian smearing of 0.15 eV, a shifted 4×4 mesh, and the Coulomb kernel cut off across the vacuum. The PAW files are Cu, O and H. Each energy is the difference of two self-consistent total energies, with and without the hole (ΔSCF). The hole is spherical and has no spin, and the rest of the core is frozen. The runs have no spin. The electron goes to the Fermi level. Our own classical correction, for a charge and its mirror image with the calculated dipole, takes out the repulsion of the hole's periodic images. Charges are Bader's, from critic2, and count the hole's own. They're only a rough guide to a shift, since a hole makes its atom's basin swell, and the border between two atoms of one element moves easily. So a species' gain of Bader electrons overstates what the hole draws from the slab, most of all where its atom is bonded to the surface. A bond here is a distance within about 0.4 Å of the sum of two covalent radii.", "scale": "The calculation gives only differences, so each functional is made to match one measured line of each element, which no shift depends on: O 1s at 539.9 eV in H2O gas (as given by Ozaki et al., 2016); Cu 2p3/2 at 932.7 eV from the Fermi level in copper (as given by the X-Ray Data Booklet).", "known_errors": "Our lab check was on faces of metals, clean and with atoms or small molecules. r²SCAN missed 19 measured shifts of the substrate's own top atoms by 0.07 eV on average, or 20% of their mean size (RPBE by 0.06 eV and PBEsol by 0.06 eV), and by 0.1 at most, and had the right sign in 15 of the 15 of 0.2 eV or more. It missed 34 binding energies by 0.20 eV on average, or 0.05% (RPBE by 0.26 eV and PBEsol by 0.27 eV), and by 0.7 at most. In a change of those from one species or surface to another it missed by 0.29 eV, or 23% of the changes' mean size. That met our own marks. On the molecules by which we chose the PAW files, r²SCAN's shifts differed on average from those of all-electron PySCF, whose whole core relaxes, by 0.03 eV for O (2%; 8 molecules; 0.05 eV in the final-state part alone) and 0.09 eV for Cu (16%; 3 molecules; 0.10 eV in the final-state part alone). In tests on Al, Cu or Ru, a line moved by 0.02 eV on average and 0.07 at most with the holes twice as far apart, at the same coverage (6 holes, in PBEsol); by 0.01 eV on average and 0.02 at most with a finer k-mesh (6 holes, in PBEsol); by 0.04 eV on average and 0.14 at most with a cutoff of 600 eV and exact projectors (6 holes, in r²SCAN). At the top of a tall species the holes' distance moved one by 0.11 eV. No thicker slab of a metal was tested. No shift of a surface species from a free molecule was checked against measurements, and such a one also has the error of the face's vacuum level. The lines are for this coverage, and include the field of the species in the other cells. In three PBEsol tests outside metals, a quarter of the coverage moved a line by 0.14 to 0.37 eV, or 14 to 27% of the species' change to the vacuum level. A line also depends on its structure: bonds 0.02 Å shorter moved one molecule's Hf 4f by 0.22 eV.", "substrate": {"about": "Its own lines are of a hole in a supercell of 64 atoms of the bulk crystal, at the slab's calculated lattice. The scales' crystals have lattices of their own, so even a pure metal's line can differ a little from the one that sets its scale.", "binding_energy_eV": {"Cu 2p3/2": {"r²SCAN": 932.8, "RPBE": 932.81, "PBEsol": 932.81}}, "clean_face's_work_function_eV": {"r²SCAN": 4.85, "RPBE": 4.61, "PBEsol": 4.92}, "work_function_with_the_species_in_r²SCAN_eV": 4.4}, "lines": [{"line": "O 1s", "atom": "O1", "which_is": "O in OH, bonded to H, and to 3 Cu of the surface", "atoms_like_it_with_itself": 1, "bond_lengths_ang": {"H": [0.96], "surface Cu": [2.0, 2.0, 2.01]}, "height_over_the_clean_face's_outermost_heavy_atom_ang": 1.3, "binding_energy_eV": {"r²SCAN": 531.16, "RPBE": 531.17, "PBEsol": 531.29}, "shifts": [{"from": "free H2O's O bonded to 2 H", "eV": {"r²SCAN": -3.89, "RPBE": -4.12, "PBEsol": -3.69}, "initial-state_part_in_r²SCAN_eV": 1.12, "final-state_part_in_r²SCAN_eV": -5.01}], "in_r²SCAN": {"bader_charge_without_and_with_the_hole_e": [-1.26, -0.87], "species'_gain_of_bader_electrons_with_the_hole": 0.46, "correction_for_the_hole's_images_already_included_eV": -0.01}}, {"line": "Cu 2p3/2", "atom": "Cu2", "which_is": "surface Cu bonded to 9 Cu, and to O of the species", "atoms_like_it_with_itself": 3, "bond_lengths_ang": {"Cu": "2.46 to 2.68", "species O": [2.0]}, "height_over_the_clean_face's_outermost_heavy_atom_ang": 0.0, "binding_energy_eV": {"r²SCAN": 932.38, "RPBE": 932.39, "PBEsol": 932.4}, "shifts": [{"from": "the substrate's own line", "eV": {"r²SCAN": -0.42, "RPBE": -0.42, "PBEsol": -0.41}, "initial-state_part_in_r²SCAN_eV": -0.42, "final-state_part_in_r²SCAN_eV": 0.0}], "in_r²SCAN": {"bader_charge_without_and_with_the_hole_e": [0.19, 0.68], "correction_for_the_hole's_images_already_included_eV": 0.0}}], "agreement_of_the_functionals": {"shifts_whose_sign_they_agree_on": 2, "shifts_whose_sign_they_disagree_on": 0, "their_mean_span": "0.22 eV, or 10% of the shifts' mean size"}, "clean_face's_top_atoms'_binding_energies_in_r²SCAN_eV": ["Cu bonded to 9 Cu, 0.0 Å deep: 932.48", "Cu bonded to 12 Cu, 2.0 Å deep: 932.77"], "structure": {"about": "In Å, with z along the outward normal. The atoms with lines are numbered, and the rest of the species and the slab's nearest atoms follow.", "cell_ang": [[10.07, 0.0, 0.0], [-5.035, 8.721, 0.0], [0.0, 0.0, 19.0]], "atoms": ["O1 0.00 0.00 0.00", "Cu2 1.33 0.78 -1.27", "H 0.02 -0.01 0.96", "Cu -0.01 -1.54 -1.28", "Cu -1.34 0.78 -1.27", "Cu 2.50 1.45 -3.33", "Cu 2.52 2.93 -1.34", "Cu 3.79 0.73 -1.34", "Cu 0.00 1.44 -3.34", "Cu 1.25 -0.72 -3.34", "Cu -0.01 2.95 -1.36", "Cu 2.55 -1.47 -1.36", "Cu -2.56 -1.47 -1.36", "Cu 1.26 3.63 -3.36", "Cu 3.78 -0.72 -3.37"]}, "run_times": ["the ground state of a slab in VASP, in PBEsol and then RPBE and then r²SCAN (66 atoms): 2,123 s on 16 vCPUs (AMD EPYC).", "a core hole of a slab in VASP, in PBEsol and then RPBE and then r²SCAN, 2 runs (66 atoms): 1,338 to 3,541 s each on 16 vCPUs (AMD EPYC, Intel Xeon)."]}